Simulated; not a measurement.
{"property": "capture of carriers at a defect's level", "host": "4H-SiC", "formula": "SiC", "space_group": "P6_3mc", "defect": "F on a site of C next to Sc on a site of Si", "symbol": "F_C–Sc_Si", "level": "(+1/0)", "lies_on": "the hexagonal site of Si and the quasi-cubic site of C", "method": "Every value is calculated by DFT, and not measured, in our plane-wave PAW DFT code. Each is under its method's name: the screened hybrid HSE06; DD-r²SCAN, which is r²SCAN with a share of 1/ε∞ = 0.151 of unscreened exact exchange; the middle-range hybrid HISS; or plain r²SCAN, whose gap is too narrow. The cell has 160 sites, on r²SCAN's lattice, with a shifted 2×2×2 k-mesh and smooth cutoffs centred on 510 eV (HSE06 and HISS) and 570 eV (DD-r²SCAN and r²SCAN). Each charge's start came from a search of many sites, shapes and spins in r²SCAN and HSE06, on an earlier build. HSE06 relaxed those starts. To find two states that a downhill path joins, one charge's structure is then given the other charge and relaxed. Each method relaxed both states at those spins, and followed each along the line through the minima, with closed shells kept unpolarised. Lower electronic states were searched for at both minima's structures, and not at the other points. The points take a looser SCF tolerance than the default, which moved a test's energy by under 0.2 meV. Where the carrier leaves its orbital on the defect, the difference of the two curves is extended as a straight line. Levels have Kumagai and Oba's correction (Phys. Rev. B 89, 195205), and count from that method's own band edges. The ions beyond the cell are added, as a second vibration that a point charge displaces, to the relaxation energies, Huang–Rhys factors, light, barriers and cross-sections. Cross-sections follow Alkauskas, Yan and Van de Walle (Phys. Rev. B 90, 075202), on each method's anharmonic curves. All take HSE06's electron–phonon coupling with the bands within 26 meV of the edge, uncorrected for the cell's charge, and a point charge's Sommerfeld factor at HSE06's harmonic mean mass. That analysis is by our own code. There is no spin–orbit coupling, dispersion term, vibrational entropy or narrowing of the gap by vibrations.", "lab_check": {"result": "This kind missed most of the marks that were set before it was compared with measurements. Only its levels passed. The figures are HSE06's, mostly for Si, Ge and GaN, and no gate oxide or silicon nitride was checked.", "levels": "Passed in HSE06 and DD-r²SCAN, and missed in the other two. 55 of 57 were found, and missed by 0.13 eV on average (10% of the gap), and by up to 0.67. DD-r²SCAN's missed by 0.13, HISS's by 0.18 and r²SCAN's by 0.28. Differences within a host missed by 0.14 eV, which is 90% of their mean size, though those over 0.2 eV had the right sign in 93% of pairs. The only three in oxides (Ga₂O₃ and ZnO) were all about 0.4 eV too shallow (34 to 71% of their depth). HSE06's gaps of GaN and AlN are 8% too narrow, and the other hybrids' 5 to 16% too wide. Oxides' gaps may be further off.", "relaxation_energies": "Missed. 20 were too large by 0.17 eV on average (53% of the measured mean), as an offset and not a factor, and the other hybrids' were larger still. In GaN about 0.07 eV of that comes from how the measured ones are defined. Changes within a host were good to 28%, and those over 0.1 eV had the right sign in 96% of pairs. Ten phonon energies were 37% too low, largely as they leave out the ions beyond the cell.", "light": "Missed. All 16 energies were too low, by 0.45 eV on average (17%; DD-r²SCAN's missed by 12% and HISS's by 11%) and by up to 1.3 in ZnO, though changes over 0.2 eV within a host all had the right sign. Ten widths in GaN were within 11% on average, but their order was unreliable.", "cross_sections": "Missed badly. 30 of 44 got a value. The 16 that release under three times their relaxation energy were off by a median factor of 10, and by up to 10⁵. The other 14 were off by a median factor of about 6,000, and by up to 10¹⁰ or more, nearly all too low, as were all 7 at attractive centres.", "barriers": "Missed. The cross-sections' own had a value for only 11, which missed by 0.02 eV on average, or as much as their size. Of the 16 classical barriers on the curves, 8 were under 0.1 eV, and the rest were 0.12 to 2.3 eV. So a high barrier or a small cross-section here doesn't show that the real capture is slow."}, "known_error": "A random sample, of 69 levels of 25 defects, was repeated in HSE06 in a cell about twice as large, at one k-point. In gaps over 2 eV the levels moved by 0.3% of the gap on average, the relaxation energies by 1.5% of their mean and the barriers by 5% of theirs. In narrower gaps those were 1.3%, 7% and 27%, the last mostly in a few cases. Cross-sections typically moved under twofold, but at worst by over 10⁵ (in Ge). By the later, fuller set of those repeats, about one in nine distances between the minima, and one in seven Huang–Rhys factors, moved by 10% or more. Searching 26 crossings in all coordinates changed their barriers by about 20% of their mean, and lowered 5 by over 0.1 eV. In a small cell, VASP's HSE06 repeated 172 sums of the two relaxation energies to 0.3% of their mean in the wider gaps, and to 0.5% in the narrower. In one more it ended in another electronic state, and was 55% higher. A barrier that rests on an extended curve is rough. Searching 61 defects again, with three times the random moves, found a lower state at 7 of their 183 stable charges (4%).", "definitions": "Q is the mass-weighted distance along the straight line from the higher charge's minimum (x = 0) to the lower's (x = 1). A charge's relaxation energy is its energy at the other's structure above its own minimum. Its phonon energy is from the cell's curvature along Q about that minimum, and its Huang–Rhys factor counts the phonons in its relaxation. A barrier on the curves is the least classical energy at which the two states meet, with the carrier at its band's edge. Tunnelling or a crossing off the line can make a real activation energy far lower, and a repulsive centre's field adds to it. Marcus's is (released − λ)²/4λ, for the mean relaxation energy λ, where the two are within twofold. A capture is inverted if it releases more than the final charge's relaxation energy. Light's energies are vertical ones, between the level and that band's edge. They're given where they lie in the gap and both charges keep the carrier on the defect, and don't show that it glows. A width is at half height, for a Gaussian. It takes one vibration along the line for all those in the cell, and so is narrower than they would give wherever soft and stiff ones both take part. A cross-section is for direct capture by many phonons alone, into one final structure, and is the coefficient over √(3kT/m), with the density-of-states mass. It leaves out capture through excited or hydrogen-like states, other vibrations, Auger capture and light, so a real one can be far larger. The carrier is taken to be in its band, though many oxides trap holes by themselves. A host's atom between the sites, with an empty site beside it, has sometimes just swung aside by about 1 Å, with its bonds whole. A small v is a vacancy.", "notes_with_values_in_HSE06_unless_they_name_another_method": ["Some of these results are doubtful; see the notes after them."], "band_gap_eV": {"HSE06": 3.14, "DD-r²SCAN": 3.5, "HISS": 3.68, "r²SCAN": 2.61}, "level_above_valence_band_eV": {"HSE06": 1.49, "DD-r²SCAN": 1.68, "HISS": 1.9, "r²SCAN": 1.14}, "distance_between_the_minima_u½Å": {"HSE06": 4.93, "DD-r²SCAN": 5.02, "HISS": 5.08, "r²SCAN": 4.85}, "longest_move_of_an_atom_Å": {"HSE06": 0.83, "DD-r²SCAN": 0.87, "HISS": 0.88, "r²SCAN": 0.82}, "part_of_each_relaxation_energy_from_ions_beyond_the_cell_eV": 0.09, "states": [{"charge": 1, "net_spin_μB": 1, "structure_in_HSE06": "One F lies 0.66 Å from a 4-fold site of C, with 2 Si at 1.79 to 2.09 Å and 1 Sc at 2.09 Å. One Sc lies on a 4-fold site of Si, with 1 F at 2.09 Å and 3 C at 2.09 to 2.14 Å. Those two atoms are 2.09 Å apart.", "relaxation_energy_eV": {"HSE06": 1.14, "DD-r²SCAN": 1.17, "HISS": 1.35, "r²SCAN": 1.02}, "phonon_energy_meV": {"HSE06": 35, "DD-r²SCAN": 37, "HISS": 38, "r²SCAN": 34}, "Huang_Rhys_factor": {"HSE06": 31.0, "DD-r²SCAN": 30.0, "HISS": 34.0, "r²SCAN": 28.0}}, {"charge": 0, "net_spin_μB": 0, "structure_in_HSE06": "One F lies 0.82 Å from a 4-fold site of C, with 1 Si at 1.63 Å and 1 Sc at 2.01 Å. One Sc lies on a 4-fold site of Si, with 1 F at 2.01 Å and 3 C at 2.11 to 2.12 Å. Those two atoms are 2.01 Å apart.", "relaxation_energy_eV": {"HSE06": 0.82, "DD-r²SCAN": 0.86, "HISS": 0.87, "r²SCAN": 0.79}, "phonon_energy_meV": {"HSE06": 36, "DD-r²SCAN": 38, "HISS": 38, "r²SCAN": 35}, "Huang_Rhys_factor": {"HSE06": 21.0, "DD-r²SCAN": 21.0, "HISS": 21.0, "r²SCAN": 21.0}}], "electron_capture": {"reaction": "F_C–Sc_Si(+1) + e⁻ → F_C–Sc_Si(0)", "centre": "attractive", "energy_released_eV": {"HSE06": 1.65, "DD-r²SCAN": 1.82, "HISS": 1.78, "r²SCAN": 1.47}, "barrier_on_the_curves_eV": {"HSE06": "not found, as the level stops moving", "DD-r²SCAN": "not found, as the level stops moving", "HISS": "not found, as the level stops moving", "r²SCAN": "not found, as the level stops moving"}, "Marcus's_barrier_eV": {"HSE06": 0.11, "DD-r²SCAN": 0.16, "HISS": 0.1, "r²SCAN": 0.09}, "emitted_light_eV": {"HSE06": 0.83, "DD-r²SCAN": 0.96, "HISS": 0.92, "r²SCAN": 0.68}, "absorbed_light_that_frees_the_carrier_eV": {"HSE06": 2.79, "DD-r²SCAN": 2.99, "HISS": 3.13, "r²SCAN": 2.49}, "no_cross_section": "The curves give none."}, "hole_capture": {"reaction": "F_C–Sc_Si(0) + h⁺ → F_C–Sc_Si(+1)", "centre": "neutral", "energy_released_eV": {"HSE06": 1.49, "DD-r²SCAN": 1.68, "HISS": 1.9, "r²SCAN": 1.14}, "barrier_rests_on_an_extended_curve_in": "HSE06 and r²SCAN", "barrier_on_the_curves_eV": {"HSE06": 0.07, "r²SCAN": 0.01}, "Marcus's_barrier_eV": {"HSE06": 0.07, "DD-r²SCAN": 0.11, "HISS": 0.14, "r²SCAN": 0.01}, "emitted_light_eV": {"HSE06": 0.35, "DD-r²SCAN": 0.51, "HISS": 0.55, "r²SCAN": 0.11}, "its_width_at_0_K_eV": {"DD-r²SCAN": 0.38, "HISS": 0.4}, "absorbed_light_that_frees_the_carrier_eV": {"HSE06": 2.31, "DD-r²SCAN": 2.54, "HISS": 2.76, "r²SCAN": 1.92}, "direct_multiphonon_cross_section_at_300_K_cm²": {"HSE06": 8.6e-16, "DD-r²SCAN": 1.7e-16, "HISS": 1.5e-16, "r²SCAN": 3.6e-15}, "its_range_among_the_hybrids_in_decades": 0.8, "in_HSE06": {"coupling_eV_per_u½Å": 0.0071, "coupling_taken_at": "F_C–Sc_Si(+1)", "Sommerfeld_factor_at_300_K": 1.0, "coefficient_at_300_K_cm³_per_s": 7.8e-09, "cross_section_cm²": {"150 K": 9.3e-16, "450 K": 8.8e-16}, "its_activation_energy_near_300_K_eV": 0.0}}, "agreement_between_methods": {"the_level_lies": {"in the gap's lower half": "HSE06, DD-r²SCAN and r²SCAN", "in the gap's upper half": "HISS"}, "the_electron's_capture_is": {"inverted": "HSE06, DD-r²SCAN, HISS and r²SCAN"}, "the_hole's_capture_is": {"inverted": "HSE06, DD-r²SCAN, HISS and r²SCAN"}, "range_of_λ_among_the_hybrids_as_percent_of_its_mean": 12}, "atoms_in_HSE06": {"orbital_that_takes_the_carrier": "By Löwdin's projections at x = 0.43 and one k-point, which can make like atoms differ, it has 38% on Si3 (mostly p), 14% on Si1 (mostly p) and 5% on Sc1 (mostly d), and 8% on the half of the atoms that is furthest from the defect.", "bonds_and_near_distances_that_change_most_Å_from_+1_to_0": ["Si1–F1 1.785 → 2.470", "Si2–F1 2.086 → 1.630", "Si1–C4 1.826 → 1.951", "Si3–C7 1.853 → 1.949", "Si4–C6 1.946 → 1.862", "F1–Sc1 2.087 → 2.005"], "columns": "atom | place at x = 0, in Å from the defect's middle | move to x = 1, in Å | moments at x = 0 and 1, in μB | Bader charges likewise", "nearest_atoms": ["F1 | 0.62 -0.71 -0.45 | -0.07 0.67 -0.49 | 0.07 0.00 | -0.96 -0.94", "Sc1 | -0.62 0.71 0.45 | -0.06 -0.04 0.03 | 0.11 0.00 | 1.81 1.82", "Si1 | 0.70 -2.20 0.53 | 0.12 0.30 0.13 | 0.02 0.00 | 2.92 2.13", "Si2 | 0.70 -0.17 -2.46 | -0.03 0.06 -0.10 | 0.02 0.00 | 2.85 2.99", "C1 | -0.82 2.69 -0.19 | -0.02 -0.03 -0.01 | 0.00 0.00 | -2.74 -2.73", "C2 | -0.82 0.76 2.54 | 0.01 -0.03 0.05 | 0.00 0.00 | -2.73 -2.76", "C3 | -2.45 -0.20 -0.18 | -0.04 0.01 -0.02 | 0.01 0.00 | -2.73 -2.73", "C4 | -0.87 -2.86 -0.14 | 0.09 0.16 0.02 | 0.00 0.00 | -2.87 -2.78", "Si3 | 2.41 0.92 0.60 | -0.11 -0.27 0.06 | 0.38 0.00 | 2.20 2.12", "C5 | 0.70 -1.89 2.35 | 0.02 -0.05 0.15 | 0.00 0.00 | -2.85 -2.88", "C6 | 0.70 1.64 -2.63 | -0.01 0.06 -0.15 | 0.01 0.00 | -2.86 -2.89", "C7 | 2.26 2.61 -0.14 | -0.07 -0.18 0.02 | 0.06 0.00 | -2.87 -2.78", "C8 | 2.27 0.78 2.45 | 0.01 -0.03 0.06 | 0.06 0.00 | -2.85 -2.88", "Si4 | 0.70 1.67 -4.57 | 0.00 0.04 -0.06 | 0.00 0.00 | 2.84 2.87"]}, "curves_in_HSE06": {"columns": "x | Q in u½Å | the cell's energy in eV above its own minimum, of F_C–Sc_Si(+1) | of F_C–Sc_Si(0). Brackets mark a point that the curve leaves out, as one charge's electrons are changing their state there or before it, and a dash one that wasn't obtained.", "points": ["-0.61 | -3.00 | 2.658 | 3.191", "-0.48 | -2.39 | 1.449 | 2.043", "-0.35 | -1.72 | 0.637 | 1.294", "-0.24 | -1.16 | 0.256 | 0.957", "0.00 | 0.00 | 0.000 | 0.736", "0.14 | 0.70 | 0.057 | 0.741", "0.29 | 1.41 | 0.183 | 0.730", "0.43 | 2.11 | 0.318 | 0.637", "0.57 | 2.82 | 0.437 | 0.460", "0.71 | 3.52 | 0.563 | 0.247", "0.86 | 4.23 | 0.752 | 0.072", "1.00 | 4.93 | 1.047 | 0.000", "1.21 | 5.95 | (1.703) | 0.187", "1.37 | 6.73 | (2.322) | 0.618", "1.54 | 7.58 | – | 1.409", "1.72 | 8.47 | – | 2.605"]}, "host_crystal": {"primitive_cell_Å": ["3.0779 0.0000 0.0000", "-1.5390 2.6655 0.0000", "0.0000 0.0000 10.0772"], "supercell_matrix": [[0, 4, 0], [2, -1, -1], [-5, -2, 0]], "nearest_image_Å": 12.3, "means_over_directions_in_r²SCAN": {"optical_permittivity": 6.64, "static_permittivity": 10.0, "mean_longitudinal_optical_phonon_meV": 121}, "masses_of_one_band_and_valley_in_HSE06": {"electron": {"density_of_states": 0.35, "harmonic_mean": 0.34}, "hole": {"density_of_states": 1.6, "harmonic_mean": 0.68}}}, "notes_on_the_results": {"notes_with_values_in_HSE06_unless_they_name_another_method": ["This F_C–Sc_Si(+1) lies 0.11 eV above the lowest that was found at that charge, which lies on the hexagonal site of C and the quasi-cubic site of Si. The level between the two charges' lowest states, which needs a change of site, is at 1.60 eV from the valence band's edge.", "In HSE06, DD-r²SCAN, HISS and r²SCAN the level stops moving along the line before it reaches the conduction band. An excited state, which an extended curve may follow, or other motions could still take it there, so this doesn't show that electrons are captured slowly.", "In HSE06, DD-r²SCAN, HISS and r²SCAN an atom moves by over 0.6 Å, so one straight vibration describes the change only roughly."]}, "run_times": ["HSE06 relaxation and search for lower electronic states in our DFT code, 4 runs (160 atoms): 25 to 58 s each on one H100.", "HSE06 in our DFT code: both charges' relaxations, the points of both curves, and the searches for lower electronic states (160 atoms): 231 s on one H100.", "HSE06 relaxation of the perfect supercell, and band edges in the primitive cell, in our DFT code (160 atoms): 17 s on one H200.", "HSE06 electron–phonon couplings with the band edges in our DFT code (160 atoms): 166 s on one H100.", "DD-r²SCAN in our DFT code: both charges' relaxations, the points of both curves, and the searches for lower electronic states (160 atoms): 382 s on one H100.", "DD-r²SCAN relaxation of the perfect supercell, and band edges in the primitive cell, in our DFT code (160 atoms): 17 s on one H200.", "HISS in our DFT code: both charges' relaxations, the points of both curves, and the searches for lower electronic states (160 atoms): 327 s on one H100.", "HISS relaxation of the perfect supercell, and band edges in the primitive cell, in our DFT code (160 atoms): 24 s on one H200.", "r²SCAN in our DFT code: both charges' relaxations, the points of both curves, and the searches for lower electronic states (160 atoms): 1,839 s on 32 vCPUs (AMD EPYC 9755).", "r²SCAN relaxation of the perfect supercell, and band edges in the primitive cell, in our DFT code (160 atoms): 28 s on 32 vCPUs (AMD EPYC)."]}